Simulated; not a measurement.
{"formula": "GdP", "space_group": "Fm-3m", "property": "band gap", "method": {"name": "HSE06, without phonons or spin–orbit coupling", "program": "dft", "known_error": "In our tests HSE06 closed several narrow gaps, of up to 0.3 eV, and an optical one of 0.75 eV. A zero can also be false where the real crystal has a lower symmetry."}, "notes": ["The run keeps the crystal's symmetry, so it could miss a gap that needs orbitals or charges to order.", "The remaining notes are on the crystal's structure and ground state.", "r²SCAN can choose the wrong magnetic order in a metal."], "caution": "The crystal's structure or ground state is in some doubt; see the notes after the results.", "structure": {"cell": {"a": 5.744}, "sites": [["Gd", "4a", 0, 0, 0], ["P", "4b", 0.5, 0.5, 0.5]], "relaxed_in": "r²SCAN", "starting_structure": "a calculated one from the Materials Project"}, "values": {"band_gap_eV": 0.0}, "ground_state": {"method": "r²SCAN", "program": "dft", "energy_above_hull_meV_per_atom": 0, "band_gap_eV": 0.0, "magnetic_order": "antiferromagnetic", "kind_of_order_is_decided_in_this_method": false}, "notes_on_the_results": {"notes": ["The valence and conduction bands overlap, by at least 0.40 eV.", "The remaining notes are on the crystal's structure and ground state.", "The magnetic order is undecided, since the lowest states are too close to rank with confidence."]}, "run_times": {"this_property": ["HSE06 single point with band energies, 2 runs (4 atoms, 196 k-points, bands at 1 k-point, spin-polarised): 31 to 48 s each on 16 vCPUs (AMD EPYC).", "PBEsol+U single point, 2 runs (4 atoms, 36 k-points, spin-polarised): 4 to 7 s each on 4 vCPUs.", "PBEsol+U search for the lowest filling of the orbitals (4 atoms, 36 k-points, spin-polarised, light settings): 3 s on 4 vCPUs (Intel Xeon).", "Together these used 22 vCPU-minutes."]}}